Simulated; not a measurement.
{"formula": "Pd2AuGa", "space_group": "P4/mmm", "property": "relaxed structure and formation energy", "method": {"name": "r²SCAN", "program": "dft", "known_error": "On alloys and other crystals with few anions or none in our tests, it missed measured formation enthalpies by 0.05 eV per atom and volumes by 1.5% on average. Its competing phases and elements may have used any of our builds. Put on one zero, their energies agreed within 0.13 meV per atom in nine of ten, but about one magnetic run in fifty ended in another state."}, "notes": ["A learned potential took the relaxation's first steps, and DFT finished it. No distortion of lower symmetry was looked for, except any that an order of spins or orbitals brings, so the crystal may be unstable against one.", "The values with spin–orbit coupling rest on a further run, with no atom moved. All the others leave it out.", "The hull is built from a list of measured and predicted phases of these elements, in the same method. Most of those were relaxed by a learned potential and then loosely by DFT, which in a few left the potential's cell as it was.", "In our tests the cohesive energies of 22 transition metals missed by 0.4 eV per atom on average, and a compound carries its elements' errors in proportion.", "The states at the Fermi level are averaged over about 0.1 eV.", "The formation energy is relative to fcc Pd (ferromagnetic in r²SCAN, unlike the real metal; the moments lower that metal by about 10 meV per Pd atom), fcc Au and α-Ga."], "structure": {"cell": {"a": 2.943, "c": 7.044}, "sites": [["Pd", "2g", 0, 0, 0.2823], ["Au", "1c", 0.5, 0.5, 0], ["Ga", "1d", 0.5, 0.5, 0.5]], "relaxed_in": "r²SCAN", "before_relaxation": {"source": "a calculated one, made by putting other elements into a structure from the Materials Project or the Crystallography Open Database and relaxing it with the learned potential PET-OMat", "space_group": "P4/mmm", "cell": {"a": 2.972, "c": 7.11}, "sites": [["Pd", "2g", 0, 0, 0.2815], ["Au", "1c", 0.5, 0.5, 0], ["Ga", "1d", 0.5, 0.5, 0.5]]}}, "values": {"formation_energy_eV_per_atom": -0.465, "energy_above_hull_meV_per_atom": 19, "cohesive_energy_eV_per_atom": 4.08, "band_gap_eV": 0.0, "states_at_fermi_level_per_eV_per_atom": 0.3, "unenhanced_sommerfeld_coefficient_mJ_per_K2_per_mol_of_atoms": 0.7, "density_g_per_cm3": 13.05, "volume_Å3_per_atom": 15.25, "magnetic_order": "none", "formation_energy_with_spin_orbit_eV_per_atom": -0.461, "band_gap_with_spin_orbit_eV": 0.0, "states_at_fermi_level_with_spin_orbit_per_eV_per_atom": 0.3, "dimensions_of_bonding": 3, "is_polar": false, "nearest_neighbours_Å": {"Pd–Ga": 2.59, "Pd–Au": 2.88}, "neighbours": {"Pd": "4 Ga at 2.59 Å, 4 Au at 2.88 Å and 5 Pd (4 at 2.94 and 1 at 3.07 Å)", "Au": "8 Pd at 2.88 Å and 4 Au at 2.94 Å [cuboctahedron]", "Ga": "8 Pd at 2.59 Å and 4 Ga at 2.94 Å [distorted cuboctahedron]"}, "shortest_distances_of_other_pairs_Å": {"Au–Ga": 3.52}, "lowest_mixture_of_other_formulas": [{"formula": "Pd2Ga", "space_group": "Pnma", "share_of_atoms": 0.75, "formation_energy_eV_per_atom": -0.645, "structure_is_from": "the Materials Project"}, {"formula": "Au", "share_of_atoms": 0.25}], "energy_above_that_mixture_meV_per_atom": 19}, "notes_on_the_results": {"notes": ["Another structure of this formula, one built by analogy with a form of Pd₂AuIn, in space group Fm-3m, lies 85 meV per atom above the crystal.", "No lower state came from starting with parallel spins."]}, "run_times": {"relaxation_and_ground_state": ["The learned potential PET-MAD, first guess at the structure, which DFT may not use (4 atoms): 10 s on 4 vCPUs (Intel Xeon).", "r²SCAN single point, 4 runs (4 atoms): from 6 s (576 k-points, light settings) to 8 s (576 k-points, spin-polarised, light settings) on 4 vCPUs (AMD EPYC), summing to 28 s.", "r²SCAN relaxation (4 atoms, 588 k-points, 6 steps): 10 s on 4 vCPUs (AMD EPYC).", "r²SCAN relaxation (4 atoms, 3,468 k-points, 7 steps): 14 s on 16 vCPUs (AMD EPYC).", "r²SCAN single point with band energies (4 atoms, 726 k-points, bands at 325 k-points): 11 s on 4 vCPUs (AMD EPYC).", "r²SCAN single point with density of states (4 atoms, 2,250 k-points): 14 s on 4 vCPUs (AMD EPYC).", "r²SCAN+SOC single point with density of states (4 atoms, 2,250 k-points): 15 s on 16 vCPUs (AMD EPYC).", "Together these used 13 vCPU-minutes."]}}